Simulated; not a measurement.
{"formula": "Al2O3", "space_group": "C2/m", "property": "point defect", "of": {"defect": "interstitial Li"}, "method": {"name": "HSE06 supercell at one k-point, with the atoms relaxed from where r²SCAN left them after a search in PBEsol, and corrected for its size, with r²SCAN's changes of energy in a larger supercell of 190 atoms", "program": "VASP 6.6.1, with our DFT code for the band gap and the permittivities, and pydefect 0.10.1 for the correction", "known_error": "This sort of defect wasn't checked systematically, but donors' levels deeper than 0.1 eV were 0.3 eV from measured ones on average, and anion vacancies' 0.5 eV; those tests had no larger supercell and no relaxation in the hybrid."}, "notes": ["Charges from +1 to −1 were calculated, in a supercell of 100 atoms whose images lie 10.2 Å apart. There, at one mean-value k-point, away from Γ, VASP relaxed 20 defect structures with PBEsol, and then, with r²SCAN, the best at each charge that the defect held. A relaxation stops, often at its first step in the second functional, once it is predicted to gain under 4 meV more in the first or 8 meV in the second, and that gain is counted. One that runs out of steps may have up to 50 meV left. The size correction (after Kumagai and Oba) uses a static permittivity of 8.0 to 8.5 by axis.", "Only its likeliest places were calculated, so a lower one may have been missed. Only the nearest neighbours are listed, so longer bonds may be left out.", "The remaining notes are on the crystal's structure and ground state.", "A real form can lie above another if it is made at high pressure or temperature. DFT can also misrank two forms, as r²SCAN puts rutile above anatase, and hcp Co above bcc.", "The gap in r²SCAN is typically 20 to 30% too narrow, by our tests."], "caution": "Some of these results are doubtful; see the notes after them.", "values": {"host_band_gap_eV": 6.58, "stable_charges": [1, 0], "further_charges_may_be_stable": true, "transition_levels": [{"charges": "+1/0", "above_valence_band_eV": null, "below_conduction_band_eV": null}]}, "structure": {"cell": {"a": 11.809, "b": 2.91, "c": 5.62, "beta": 104.05}, "sites": [["Al", "4i", 0.0904, 0, 0.2957], ["Al", "4i", 0.342, 0, 0.1828], ["O", "4i", 0.1606, 0, 0.6089], ["O", "4i", 0.1735, 0, 0.067], ["O", "4i", 0.4952, 0, 0.7573]], "relaxed_in": "r²SCAN", "starting_structure": "a measured one from the Crystallography Open Database"}, "ground_state": {"method": "r²SCAN", "program": "our DFT code", "energy_above_hull_meV_per_atom": 21, "magnetic_order": "none"}, "notes_on_the_results": {"notes": ["VASP then relaxed the perfect cell and two of the defect's structures in HSE06, on the same lattice. The perfect cell's atoms hardly moved. The valence-band top is the perfect cell's highest level, moved by r²SCAN's step from its k-point to the true top. The gap of 6.58 eV is HSE06's by our DFT code on r²SCAN's structure, plus the 0.02 eV by which relaxing widened it at the cell's k-point.", "With r²SCAN, VASP also relaxed the states that are stable or nearly so in a larger supercell, of 190 atoms whose images lie 12.9 Å apart, and corrected them likewise. That changed their energies by +0.03 eV at +1. HSE06 wasn't run in that cell, and its energies at those charges are given the same changes.", "As the Fermi level rises through the gap, the defect's charge goes from +1 to 0. (+1/0) isn't settled: at a charge of 0, the search for a trapped electron found only one that has at most a quarter of its orbital on any one atom, and whose depth this method can't give. Such a carrier can still be a small polaron that one atom shares with its neighbours. By r²SCAN or r²SCAN+rVV10, with the self-interaction taken out, most that we examined had over two thirds of their orbital on seven atoms. It isn't known whether the defect can turn negative.", "Counting from the valence-band top, the study from r²SCAN's energies, in HSE06's gap of 6.56 eV on r²SCAN's structure, has (+1/0) not settled.", "At a charge of +1, it has 3 O at 1.71 to 1.83 Å.", "In HSE06 some of the charge is in a band at a charge of 0, so that state is left out.", "The defect's own relaxation in HSE06 gained 0.01 eV at +1.", "These further numbers aren't settled. A state at a charge of 0 isn't counted, since some of the charge is in a band. If it is counted, then by HSE06's own states, at +1 and 0, (+1/0) lies 0.18 eV inside the conduction band. The energy of an electron in a wide orbital depends on the cell. At its one k-point, the perfect crystal's lowest empty level lies 0.62 eV above the conduction-band bottom, and the electron gains up to 0.14 eV by exchange with itself.", "HSE06 often makes so wide a gap too narrow, by a few tenths of an eV or, in the widest, by over 2 eV, so levels may lie further from one edge or both than is given, and one just inside the true gap may be missed.", "The remaining notes are on the crystal's structure and ground state.", "The crystal lies 21 meV per atom above another structure of this formula, a measured one (COD 2300448) in space group R-3c."]}, "run_times": {"this_property": ["Our DFT code, r²SCAN single point (10 atoms, 96 k-points): 4 s on 4 vCPUs (AMD EPYC 9R45).", "Our DFT code, HSE06 single point with band energies (10 atoms, 80 k-points, bands at 3 k-points): 26 s on 16 vCPUs (AMD EPYC).", "Our DFT code, r²SCAN single point with band energies (10 atoms, 200 k-points, bands at 4 k-points): 7 s on 4 vCPUs (AMD EPYC).", "Our DFT code, r²SCAN DFPT Γ-point phonons, permittivity and Born charges with their ground state (10 atoms, 96 k-points, further k-points of its own for the field's response): 26 s on 4 vCPUs (Intel Xeon 6975P-C).", "pydefect, finite-size charge corrections, 25 runs: 2 to 3 s each on 4 vCPUs, summing to 54 s.", "Its runs, timed or not, include those on the perfect crystal, and the semilocal search for the defect's structures."]}}